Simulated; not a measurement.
{"formula": "Dy2Pt7In16", "space_group": "Cmmm", "property": "Bader charges", "method": {"name": "r²SCAN, with Bader's analysis of the density", "program": "our DFT code", "known_error": "In our tests on ten compounds of lanthanides with 4f in the core, our DFT code's charge on the lanthanide was 0.03 to 0.08 e higher than VASP's, and no other element's differed by more."}, "notes": ["Sites are numbered by element in the order of the structure's list, and are given only where an element's atoms differ by 0.05 e or more.", "A Bader charge is not an oxidation state: in a salt it's usually smaller, and in an alloy it also counts how the atoms share the space.", "Our own script averages the atoms' charges, and gives any maximum of the density on a bond between two like atoms of a non-metal or metalloid to those atoms.", "Electrons between the atoms, as in an electride, count as an atom's unless the density has a maximum there.", "The values leave out spin–orbit coupling.", "The remaining notes are on the crystal's structure and ground state.", "Dy is calculated as trivalent, with its 4f electrons held in the core, so their moment and levels are left out. Its PAW file is pslibrary's, regenerated with an added f projector that was set by agreement with VASP.", "The ground state's values with spin–orbit coupling are our DFT code's without it, plus the changes that VASP finds in r²SCAN, since our DFT code can't add it with our PAW files that hold 4f electrons in the core."], "values": {"mean_charges_e": {"Dy": 1.59, "Pt": -1.43, "In": 0.43}, "charges_of_unlike_sites_e": {"Pt1": -1.38, "Pt2": -1.33, "Pt3": -1.48, "In1": 0.52, "In2": -0.15, "In3": 0.43, "In4": 0.58, "In5": 0.51}, "mean_basin_volumes_Å3": {"Dy": 17.7, "Pt": 25.1, "In": 20.7}}, "structure": {"cell": {"a": 12.195, "b": 20.173, "c": 4.41}, "sites": [["Dy", "4g", 0.33, 0, 0], ["Pt", "2a", 0, 0, 0], ["Pt", "4i", 0, 0.2245, 0], ["Pt", "8q", 0.2242, 0.3916, 0.5], ["In", "4h", 0.1322, 0, 0.5], ["In", "4j", 0, 0.4273, 0.5], ["In", "8p", 0.1237, 0.3376, 0], ["In", "8p", 0.13, 0.1129, 0], ["In", "8q", 0.1357, 0.2226, 0.5]], "relaxed_in": "r²SCAN", "starting_structure": "a measured one from the Crystallography Open Database"}, "ground_state": {"method": "r²SCAN", "program": "our DFT code", "energy_above_hull_meV_per_atom": 8, "magnetic_order_without_4f_moments": "none"}, "run_times": {"this_property": ["Our DFT code, r²SCAN single point with Bader charges (25 atoms, 180 k-points): 55 s on 16 vCPUs (AMD EPYC)."]}}